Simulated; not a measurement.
{"reaction": "[Sn(C₃H₄N₂)(H₂O)₃]²⁺ + C₃H₄N₂ ⇌ [Sn(C₃H₄N₂)₂(H₂O)₃]²⁺", "what": "Binding of C₃H₄N₂, to give Sn(II) with 2 × pyrazole, at a net charge of +2", "ligand": {"name": "pyrazole", "as_a_neutral_molecule": "C₃H₄N₂", "SMILES_without_its_movable_protons,_and_with_its_donors_numbered": "c1cc[n-:1][n:2]1"}, "about": "An equilibrium in water at 25 °C and infinite dilution, of the sort that decides what wet etches, cleans and polishes dissolve and keep in solution. A complex here has one central atom, and is given in its lowest form found, with whatever number of bound waters that has. Ions and ligands are crossed to fill series, so many of these species would really precipitate, polymerise or react further, or form too slowly to be seen, and none of that is considered.", "series": ["Binding of C₃H₄N₂, to give M(II) with 2 × pyrazole, at a net charge of +2", "Binding of L, with a charge of 0, to give Sn(II) with 2 × L, at a net charge of +2", "Binding of C₃H₄N₂, to give Sn(II) with n × pyrazole, at a net charge of +2"], "method": {"solvent": "There are two models of the water, both inside a continuum. The fuller one gives each solute 12 explicit outer waters, beyond any that are bound to its centre. The other has no outer waters. The continuum has no hydrogen bonds, and hydrates small or highly charged ions too weakly, so without outer waters a reaction that neutralises charge is often too favourable by many powers of ten.", "structures": "The learned potential OrbMol-v2, with a cheap continuum and corrections from DFT, searched the number of bound waters, the donors, the protons' places, the shape and the conformation. The lowest forms were then relaxed in B3LYP-D4 by PySCF, in C-PCM water with SMD's radii, with def2-SVP on H to F, def2-TZVP on heavier atoms (less the main groups' f functions), and diffuse functions on N, chalcogens and halogens. They were ranked by their free energy in ωB97M-V, the main method, less 8 kJ/mol for each bound water, which is our estimate of its gain from outer waters. The lowest was given outer waters, as were any close second and any likely form with one or two more bound waters, which may last only among outer ones. The lowest of those was then taken, by that method and the potential's vibrations, or by DFT's own where those were in doubt. It's used in every method. The model with no outer waters uses the form from which that cluster was begun, which needn't be its own lowest. Except under its clusters, a species is described below as it is with no outer waters.", "outer_waters": "The learned potential searched about 250 arrangements of the outer waters on that form, and B3LYP-D4 relaxed the whole of the likeliest cluster in which the solute keeps its protons and ligands. Its vibrations are from one-sided differences of DFT's forces, less the potential's estimate of their anharmonic error. A solute X has the chemical potential of X(H₂O)₁₂, less that of (H₂O)₁₂ at a twelfth of the liquid's concentration. One minimum so stands for the liquid's many arrangements. Bound waters may come off as it relaxes, which leaves more than 12 outer ones, and those further ones are subtracted at water's own chemical potential. The solute's conformation isn't searched again among the waters, so it may keep an inner hydrogen bond that they would really open. A free ligand, or an ion with only water's ligands, usually has the mean of two or three independent searches. Any CCSD(T) value with outer waters is ωB97M-V's, plus what CCSD(T) changes in the reaction without them, in which each proton is for this counted as H₃O⁺ less H₂O. There is none if a species has another form among the waters.", "free_energies": "All methods share the terms for nuclear motion: a rigid rotor with B3LYP-D4's unscaled harmonic vibrations, from differences of its forces, with Grimme's free-rotor entropy for modes under about 100 cm⁻¹. Small imaginary wavenumbers, which waters' nearly free turns often give, count as real. The terms include the spin's multiplicity and the symmetry number, which for a complex and its clusters is that of its donors on the nearest ideal polyhedron, halved if it's chiral and its ligand isn't. A linear complex has the whole molecule's, if that is larger. Other forms, conformers and orbital degeneracy aren't counted. Solutes are at 1 mol/L, and water is the pure liquid.", "energies": "Final energies are single points by PySCF, in the def2-TZVPD basis with density fitting, in SMD's continuum of water at 25 °C, with SMD18's radii for Br and I and at least 2 Å for each metal. Elements past Kr have def2's scalar-relativistic core potentials, and there is no other relativity, no spin–orbit coupling and no counterpoise correction. The second continuum is C-PCM, with 1.2 times the van der Waals radii (1.32 Å for H, and at least 2.4 Å for metals) and no surface tensions. The values in a vacuum are on the same structures. There most ions with two or more negative charges don't bind their last electrons, which only the basis holds in.", "water": "With outer waters, a water molecule's chemical potential is the step from (H₂O)₁₂ to (H₂O)₁₃, by the means of about 16 searches of each. Without them, it's that of one molecule in the continuum, at 55.34 mol/L.", "properties": "Charges, spins and Wiberg's bond orders are of ωB97M-V's orbitals in SMD, in intrinsic atomic orbitals that are built on the free atoms' Hartree–Fock orbitals. The frontier levels are that calculation's too, where the lowest empty one is often a diffuse state, and the dipole is about the centre of mass.", "tests": "Of 464 species that were searched again with twice the starts, 13 came out over 14 kJ/mol lower with outer waters, which is 2.5 powers of ten in a constant, and 13 as much higher. The largest fall was 25 kJ/mol. Of 925 searches of outer waters on ions that had several, 1 ended over 25 kJ/mol above their middle one, or the lower of two. Such a stray is left out, but wouldn't be noticed in a complex with a ligand, which nearly always has only one. In 189 reactions with no outer waters, ωB97M-V/def2-QZVPPD was 2.9 kJ/mol from the main method on average (4.2% of their free energies' mean size). In 189 reactions with no outer waters, ωB97M-V by Psi4 was 0.9 kJ/mol from the main method on average (1.3% of their free energies' mean size).", "runs": "The runs below include those on rival forms, whose warnings needn't apply to the forms that are used."}, "doubts": ["Some of these results are doubtful; see the notes after them."], "results": [{"model": "with 12 outer waters", "equation": "[Sn(C₃H₄N₂)(H₂O)₃]²⁺ + C₃H₄N₂ ⇌ [Sn(C₃H₄N₂)₂(H₂O)₃]²⁺", "known_error": "Against 553 binding constants that were measured, or follow from measured constants, ωB97M-V's values with 12 outer waters were 2.5 powers of ten off on average (50% of their mean size), with a mean error of +1.8. The other methods' average misses were: PBE0-D3(BJ) 3.3, r²SCAN-D4 2.9, CCSD(T) 2.5 (on 131). Between like-charged cases that differ only in the ion or the ligand, the 2741 changes were off by 67% of their measured mean size, and 92% of the 1754 of a power of ten or more had the right sign. Within one oxidation state, the 2708 changes were off by 67% of their measured mean size, and 92% of the 1736 of a power of ten or more had the right sign. The check of ωB97M-V, whose marks were 2 powers of ten, 50% and 85%, was missed. For the 270 with a ligand that we class, like this one, as binding by one donor, the mean error was +0.3, with a standard deviation of 1.9. For the 78 with this case's charges, the mean error was +2.4, with a standard deviation of 1.8. For the 15 with this ion, the mean error was +0.1, with a standard deviation of 3.9. Too few have this ligand to give an error for those.", "scatter": "Independent searches of one solute's outer waters scatter by about 6 kJ/mol, which here is a standard deviation of about 1.5 in the value.", "log₁₀ K of binding": {"ωB97M-V": 0.2, "PBE0-D3(BJ)": -1.1, "r²SCAN-D4": -2.0}, "agreement": "The 3 methods differ in sign, and span 2.2. They share the structures and the model of the water, whose errors aren't in that spread."}, {"model": "with no outer waters", "equation": "[Sn(C₃H₄N₂)(H₂O)₃]²⁺ + C₃H₄N₂ ⇌ [Sn(C₃H₄N₂)₂(H₂O)₃]²⁺", "known_error": "Against 553 binding constants that were measured, or follow from measured constants, ωB97M-V's values with no outer waters were 9.3 powers of ten off on average (185% of their mean size), with a mean error of +9.3. The other methods' average misses were: PBE0-D3(BJ) 10.0, r²SCAN-D4 10.1, LC-ωPBE-D3(BJ) 10.4, CCSD(T) 9.1 (on 188). Between like-charged cases that differ only in the ion or the ligand, the 2741 changes were off by 121% of their measured mean size, and 93% of the 1754 of a power of ten or more had the right sign. Within one oxidation state, the 2708 changes were off by 120% of their measured mean size, and 93% of the 1736 of a power of ten or more had the right sign. The check of ωB97M-V, whose marks were 2 powers of ten, 50% and 85%, was missed. For the 270 with a ligand that we class, like this one, as binding by one donor, the mean error was +6.9, with a standard deviation of 5.1. For the 78 with this case's charges, the mean error was +4.3, with a standard deviation of 3.5. For the 15 with this ion, the mean error was +10.8, with a standard deviation of 7.8. Too few have this ligand to give an error for those.", "log₁₀ K of binding": {"ωB97M-V": -0.1, "PBE0-D3(BJ)": 0.5, "r²SCAN-D4": 0.2, "LC-ωPBE-D3(BJ)": 0.3}, "agreement": "The 4 methods differ in sign, and span 0.6. They share the structures and the model of the water, whose errors aren't in that spread.", "in_another_continuum": {"ωB97M-V in C-PCM": 3.5}}], "free_energy's_parts_kJ_per_mol": {"ωB97M-V energy in a vacuum": -201.6, "ωB97M-V SMD solvation": 154.8, "B3LYP-D4 nuclear motion, with spin and symmetry": 47.1, "total with no outer waters": 0.3, "ωB97M-V change to the model with outer waters": -1.3, "total with 12 outer waters": -0.9}, "species": [{"species": "[Sn(C₃H₄N₂)(H₂O)₃]²⁺", "spin": "singlet", "coordination_number": 4, "shape": "distorted seesaw", "bonds_to_the_centre": [{"donor": "ring N of C₃H₄N₂", "B3LYP-D4_lengths_Å": [2.27], "ωB97M-V_bond_orders": [0.48]}, {"donor": "H₂O", "B3LYP-D4_lengths_Å": [2.326, 2.469, 2.472], "ωB97M-V_bond_orders": [0.34, 0.26, 0.26]}], "ωB97M-V_charges_e": {"Sn": 1.23, "C₃H₄N₂": 0.29, "H₂O, on average": 0.16}, "the_ligands'_movable_protons_are_on": {"ring N": 1}, "most_positive_proton": {"on": "O", "ωB97M-V_charge_e": 0.447, "B3LYP-D4_bond_length_Å": 0.974}, "ωB97M-V_levels_eV": {"highest filled": -10.158, "lowest empty": 0.211}, "ωB97M-V_dipole_D": 10.15, "ωB97M-V_SMD_solvation_energy_kJ_per_mol": -876.1, "B3LYP-D4_zero_point_energy_kJ_per_mol": 382.9, "symmetry_number": 1, "searched": {"relaxations by the learned potential": 176, "constitutions ranked by DFT": 12, "forms that DFT began to relax": 9}, "other_forms": [{"form": "[Sn(C₃H₄N₂)(H₂O)₂]²⁺", "spin": "singlet", "shape": "trigonal pyramidal", "donors": {"ring N of C₃H₄N₂": 1, "H₂O": 2}, "the_ligands'_movable_protons_are_on": {"ring N": 1}, "free_energy_above_it_with_no_outer_waters_kJ_per_mol": {"ωB97M-V": 13.1, "PBE0-D3(BJ)": 12.1, "r²SCAN-D4": 15.3, "LC-ωPBE-D3(BJ)": 10.3}}], "forms_compared_with_outer_waters": {"about": "Each is from its own search, and as DFT left it. Their free energies are by ωB97M-V and the learned potential's vibrations, and are unsure by about 10 kJ/mol. ", "forms": [{"form": "[Sn(C₃H₄N₂)(H₂O)₃]²⁺", "spin": "singlet", "shape": "seesaw", "donors": {"ring N of C₃H₄N₂": 1, "H₂O": 3}, "the_ligands'_movable_protons_are_on": {"ring N": 1}, "free_energy_kJ_per_mol": 0}, {"form": "[Sn(C₃H₄N₂)(H₂O)₄]²⁺", "spin": "singlet", "shape": "square pyramidal", "donors": {"ring N of C₃H₄N₂": 1, "H₂O": 4}, "the_ligands'_movable_protons_are_on": {"ring N": 1}, "free_energy_kJ_per_mol": 9}]}, "its_clusters_with_outer_waters": [{"hydrogen_bonds_given_to_the_outer_waters": 7, "hydrogen_bonds_taken_from_them": 2, "ωB97M-V_charge_on_them_e": 0.47, "B3LYP-D4_bonds_to_the_centre_Å": {"ring N of C₃H₄N₂": [2.308], "H₂O": [2.242, 2.379, 2.455]}, "ωB97M-V_chemical_potential_less_that_with_no_outer_waters_kJ_per_mol": -25.1}]}, {"species": "C₃H₄N₂", "spin": "singlet", "the_ligands'_movable_protons_are_on": {"ring N": 1}, "most_positive_proton": {"on": "N", "ωB97M-V_charge_e": 0.366, "B3LYP-D4_bond_length_Å": 1.018}, "ωB97M-V_most_negative_donor's_charge_e": -0.34, "ωB97M-V_levels_eV": {"highest filled": -9.419, "lowest empty": 1.356}, "ωB97M-V_dipole_D": 3.29, "ωB97M-V_SMD_solvation_energy_kJ_per_mol": -28.4, "B3LYP-D4_zero_point_energy_kJ_per_mol": 186.8, "symmetry_number": 1, "searched": {"relaxations by the learned potential": 132, "constitutions ranked by DFT": 1, "forms that DFT began to relax": 1}, "its_clusters_with_outer_waters": [{"hydrogen_bonds_given_to_the_outer_waters": 1, "hydrogen_bonds_taken_from_them": 2, "ωB97M-V_charge_on_them_e": -0.06, "ωB97M-V_chemical_potential_less_that_with_no_outer_waters_kJ_per_mol": 16.0}, {"hydrogen_bonds_given_to_the_outer_waters": 1, "hydrogen_bonds_taken_from_them": 2, "ωB97M-V_charge_on_them_e": -0.07, "ωB97M-V_chemical_potential_less_that_with_no_outer_waters_kJ_per_mol": 16.1}, {"hydrogen_bonds_given_to_the_outer_waters": 1, "hydrogen_bonds_taken_from_them": 2, "ωB97M-V_charge_on_them_e": -0.06, "ωB97M-V_chemical_potential_less_that_with_no_outer_waters_kJ_per_mol": 13.5}]}, {"species": "[Sn(C₃H₄N₂)₂(H₂O)₃]²⁺", "spin": "singlet", "coordination_number": 5, "shape": "irregular, and nearest to square pyramidal", "bonds_to_the_centre": [{"donor": "ring N of C₃H₄N₂", "B3LYP-D4_lengths_Å": [2.33, 2.341], "ωB97M-V_bond_orders": [0.43, 0.43]}, {"donor": "H₂O", "B3LYP-D4_lengths_Å": [2.336, 2.782, 2.85], "ωB97M-V_bond_orders": [0.33, 0.14, 0.12]}], "ωB97M-V_charges_e": {"Sn": 1.13, "C₃H₄N₂, on average": 0.24, "H₂O, on average": 0.13}, "the_ligands'_movable_protons_are_on": {"ring N": 2}, "most_positive_proton": {"on": "O", "ωB97M-V_charge_e": 0.441, "B3LYP-D4_bond_length_Å": 0.973}, "ωB97M-V_levels_eV": {"highest filled": -9.853, "lowest empty": 0.333}, "ωB97M-V_dipole_D": 8.41, "ωB97M-V_SMD_solvation_energy_kJ_per_mol": -749.7, "B3LYP-D4_zero_point_energy_kJ_per_mol": 572.7, "symmetry_number": 1, "searched": {"relaxations by the learned potential": 220, "constitutions ranked by DFT": 14, "forms that DFT began to relax": 9}, "other_forms": [{"form": "[Sn(C₃H₄N₂)₂(H₂O)₂]²⁺", "spin": "singlet", "shape": "seesaw", "donors": {"ring N of C₃H₄N₂": 2, "H₂O": 2}, "the_ligands'_movable_protons_are_on": {"ring N": 2}, "free_energy_above_it_with_no_outer_waters_kJ_per_mol": {"ωB97M-V": -5.9, "PBE0-D3(BJ)": -7.0, "r²SCAN-D4": -4.7, "LC-ωPBE-D3(BJ)": -8.9}}, {"form": "[Sn(C₃H₄N₂)₂(H₂O)]²⁺", "spin": "singlet", "shape": "trigonal pyramidal", "donors": {"ring N of C₃H₄N₂": 2, "H₂O": 1}, "the_ligands'_movable_protons_are_on": {"ring N": 2}, "free_energy_above_it_with_no_outer_waters_kJ_per_mol": {"ωB97M-V": 1.3, "PBE0-D3(BJ)": -1.0, "r²SCAN-D4": 4.0, "LC-ωPBE-D3(BJ)": -6.4}}], "B3LYP-D4_harmonic_wavenumbers_cm⁻¹": "25i 32 41 45 56 68 91 115 125 141 145 156 163 176 182 190 194 213 224 236 278 285 303 333 371 602 618 627 637 654 688 718 760 786 788 897 902 920 922 940 941 953 956 1053 1054 1064 1066 1138 1145 1200 1201 1290 1296 1392 1398 1440 1441 1520 1528 1530 1555 1561 1572 1579 3256 3263 3269 3270 3281 3281 3433 3562 3635 3754 3760 3788 3835 3844", "B3LYP-D4_atoms_Å": "Sn 0.000 0.000 0.000; C 2.759 3.269 1.318; C 1.573 3.904 1.679; C 0.562 2.976 1.379; N 1.102 1.859 0.870; N 2.430 2.055 0.839; H 3.798 3.589 1.369; H 1.460 4.898 2.102; H -0.518 3.056 1.496; C 1.404 0.972 -4.127; C 1.430 2.288 -3.672; C 1.049 2.212 -2.323; N 0.812 0.935 -1.986; N 1.029 0.200 -3.091; H 1.624 0.536 -5.100; H 1.689 3.178 -4.239; H 0.936 3.007 -1.589; O 2.220 -0.721 0.095; O 0.243 -2.125 -1.779; O 1.008 -0.921 2.501; H -0.618 -2.540 -1.950; H 2.294 -1.168 0.963; H 1.088 -0.217 3.165; H 0.808 -2.840 -1.443; H 0.885 -0.815 -3.039; H 3.040 1.314 0.491; H 0.488 -1.618 2.932; H 2.507 -1.354 -0.586", "forms_compared_with_outer_waters": {"about": "Each is from its own search, and as DFT left it. Their free energies are by ωB97M-V and B3LYP-D4's vibrations, since the learned potential's were in doubt here.", "forms": [{"form": "[Sn(C₃H₄N₂)₂(H₂O)₃]²⁺", "spin": "singlet", "shape": "square pyramidal", "donors": {"ring N of C₃H₄N₂": 2, "H₂O": 3}, "the_ligands'_movable_protons_are_on": {"ring N": 2}, "free_energy_kJ_per_mol": 0}, {"form": "[Sn(C₃H₄N₂)₂(H₂O)₂]²⁺", "spin": "singlet", "shape": "seesaw", "donors": {"ring N of C₃H₄N₂": 2, "H₂O": 2}, "the_ligands'_movable_protons_are_on": {"ring N": 2}, "free_energy_kJ_per_mol": 14}]}, "its_clusters_with_outer_waters": [{"hydrogen_bonds_given_to_the_outer_waters": 7, "hydrogen_bonds_taken_from_them": 1, "ωB97M-V_charge_on_them_e": 0.43, "B3LYP-D4_bonds_to_the_centre_Å": {"ring N of C₃H₄N₂": [2.354, 2.383], "H₂O": [2.234, 2.759, 2.787]}, "ωB97M-V_chemical_potential_less_that_with_no_outer_waters_kJ_per_mol": -11.2}], "the_first_cluster's_B3LYP-D4_atoms_Å": "Sn 0.000 0.000 0.000; C 3.522 1.689 2.262; C 2.625 2.723 2.520; C 1.448 2.345 1.854; N 1.627 1.168 1.237; N 2.888 0.787 1.489; H 4.552 1.529 2.574; H 2.802 3.623 3.104; H 0.490 2.859 1.783; C 1.319 1.720 -3.928; C 2.048 2.640 -3.179; C 1.817 2.280 -1.840; N 1.005 1.215 -1.787; N 0.709 0.895 -3.057; H 1.195 1.593 -5.002; H 2.661 3.457 -3.551; H 2.193 2.732 -0.925; O 1.804 -1.246 -0.433; O -0.655 -1.368 -2.305; O 0.272 -1.703 2.189; H -1.628 -1.487 -2.413; H 1.788 -2.173 -0.082; H 0.769 -1.268 2.922; H -0.310 -2.275 -2.128; H 0.140 0.050 -3.213; H 3.261 -0.133 1.192; H -0.660 -1.793 2.500; H 2.187 -1.274 -1.355; O -0.426 -3.403 -5.347; H -0.683 -2.478 -5.482; H -1.068 -3.752 -4.679; O -3.306 -2.023 -2.746; H -3.844 -2.101 -1.944; H -2.991 -2.941 -2.937; O 1.650 -0.498 4.255; H 2.601 -0.655 4.146; H 1.560 0.466 4.189; O -2.366 -1.880 2.946; H -2.925 -1.621 2.195; H -2.664 -2.775 3.172; O -2.025 -4.363 -3.319; H -2.400 -5.274 -3.372; H -1.303 -4.388 -2.652; O 4.369 -1.628 1.244; H 3.743 -2.360 1.354; H 4.710 -1.729 0.321; O 1.405 -3.630 0.737; H 0.973 -3.066 1.433; H 2.105 -4.134 1.176; O 2.985 -1.444 -2.801; H 2.606 -2.210 -3.306; H 2.957 -0.684 -3.401; O 1.898 -3.618 -3.968; H 1.095 -3.520 -4.548; H 2.476 -4.258 -4.411; O 5.303 -1.765 -1.337; H 5.726 -2.602 -1.580; H 4.517 -1.692 -1.928; O -3.164 -6.866 -3.562; H -3.588 -7.181 -2.749; H -2.529 -7.565 -3.789; O 0.233 -3.957 -1.784; H 0.640 -3.960 -0.892; H 0.969 -3.980 -2.435"}], "notes_on_the_results": {"doubts": ["[Sn(C₃H₄N₂)₂(H₂O)₃]²⁺: In a cluster with outer waters: It has an imaginary wavenumber of 113i cm⁻¹, which was counted as real, so it may not be a minimum."]}, "run_times": ["a search by a learned potential (OrbMol-v2, with a cheap continuum), with single points and forces by B3LYP-D4 in C-PCM water in PySCF (25 atoms): 423 s on 8 vCPUs (Intel Xeon).", "relaxation of the likeliest forms by B3LYP-D4 in C-PCM water, in PySCF, 2 runs (25 to 28 atoms): 739 to 827 s each on 8 vCPUs (AMD EPYC, Intel Xeon).", "a search by a learned potential (OrbMol-v2, with a cheap continuum), with single points by B3LYP-D4 in C-PCM water in PySCF, 2 runs (3 to 9 atoms): 18 to 88 s each on 8 vCPUs (AMD EPYC).", "relaxation of the likeliest forms by B3LYP-D4 in C-PCM water, in PySCF, 2 runs (3 to 9 atoms): 17 to 26 s each on 4 vCPUs (AMD EPYC).", "vibrations by B3LYP-D4 in C-PCM water, in PySCF, 2 runs (3 to 9 atoms): 5 to 80 s each on 4 vCPUs (AMD EPYC, Intel Xeon).", "def2-TZVPD single points in PySCF, in four functionals in SMD water, and in ωB97M-V also in C-PCM and a vacuum, 9 runs (3 to 25 atoms): 11 to 1,193 s each on 4 vCPUs (AMD EPYC, Intel Xeon).", "vibrations by B3LYP-D4 in C-PCM water, in PySCF, 5 runs (16 to 28 atoms): 228 to 1,154 s each on 16 vCPUs (AMD EPYC).", "a search for forms with more bound waters by a learned potential (OrbMol-v2, with a cheap continuum), with single points by B3LYP-D4 in C-PCM water in PySCF (22 atoms): 44 s on 8 vCPUs (Intel Xeon).", "a search of outer waters by a learned potential (OrbMol-v2, with a cheap continuum), 7 runs (45 to 64 atoms): 779 to 1,805 s each on 32 vCPUs (AMD EPYC).", "relaxation with outer waters by B3LYP-D4 in C-PCM water, in PySCF, 6 runs (45 to 61 atoms): 387 to 2,300 s each on 16 vCPUs (AMD EPYC, Intel Xeon).", "def2-TZVPD single points in PySCF, in three functionals in SMD water, 4 runs (55 to 64 atoms): 716 to 1,387 s each on 32 vCPUs (AMD EPYC).", "vibrations with outer waters by B3LYP-D4 in C-PCM water, in PySCF, 12 runs (45 to 64 atoms): 1,292 to 6,615 s each on 32 vCPUs (AMD EPYC, Intel Xeon).", "def2-TZVPD single points in PySCF, in three functionals in SMD water, 3 runs (45 atoms): 629 to 768 s each on 16 vCPUs (AMD EPYC).", "a search by a learned potential (OrbMol-v2, with a cheap continuum), with single points and forces by B3LYP-D4 in C-PCM water in PySCF (28 atoms): 593 s on 16 vCPUs (Intel Xeon).", "def2-TZVPD single points in PySCF, in four functionals in SMD water, and in ωB97M-V also in C-PCM and a vacuum (28 atoms): 780 s on 8 vCPUs (Intel Xeon).", "relaxation with outer waters by B3LYP-D4 in C-PCM water, in PySCF (64 atoms): 924 s on 32 vCPUs (AMD EPYC)."]}